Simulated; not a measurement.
{"material": "amorphous SiO₂/largely crystalline HfO₂ with an oxide layer of 75% Ge and 25% Ca", "family": "dipole layers between amorphous silica and largely crystalline hafnia", "design": {"dopant": "Ge", "codopant": "Ca", "share": 25}, "added_cations_1e14_per_cm2": {"Ca": 1.81, "Ge": 5.44}, "method": "Learned potentials made this structure. NEP89 quenched the two films, and PET-MAD relaxed them, and then, with every mass set to 25 u, melted the middle of the stack at 5000 K, held it at 3200 K for 4.5 ps, cooled it to 1400 K in 9 ps and then to 100 K, and relaxed it. r²SCAN at 500 eV (PAW, Γ point, dipole correction) then relaxed it for up to 12 steps, towards 0.12 eV/Å. Atoms tagged 0 stayed where the potentials put them, and those tagged 2 moved as one body. The undoped stacks' and crystalline oxides' values were calculated beforehand in the DFT code, with the same PAW files. A threshold shift is the vacuum step of a blank, which is the same stack with a layer of HfO₂, less this stack's.", "check_against_measurements": "This method missed its check: for six elements, differences between mean shifts were 0.32 V off, where 0.25 was allowed and predicting no change gives 0.44. That supports a large change's direction, and not its size. The other quantities are unchecked. No measured shift was compared for Ca. No measured shift was compared for Ge.", "limits": "There is no silicon channel, gate metal or fixed charge, and the layer was put at the interface by hand. The potentials have no explicit long-range electrostatics. PET-MAD's energies favour large dipoles more than r²SCAN's do, so it probably exaggerates differences between layers. The slab's free faces can set its gap. The melt's height is fixed by an assumed volume for each oxide, which the added thickness mostly repeats.", "note": "This is one small glass. Its step scatters from glass to glass by 0.6 to 1.2 V, depending on the layer, so only the mean of many is a prediction. A state's shares are as the DFT code divides it among the atoms, and another division would give other shares.", "zero_of_the_shifts": "The blank only adds HfO₂ to HfO₂, which should shift nothing, yet its vacuum step lies 0.26 ± 0.05 V from that of the stack with no layer, for an unknown cause. So the zero of these shifts is unsure by about that much, and those from the blank were mostly more negative than the measured ones. This layer's mean shift is negative from the blank and positive from the stack with no layer, so the calculation doesn't show which way it moves a threshold.", "threshold_shift_of_all_cells_V": {"mean": -0.26, "standard_error": 0.087, "cells": 128, "mean_from_the_stack_with_no_layer": 0.005}, "r2SCAN": {"vacuum_step_hafnia_less_silica_eV": -0.678, "slab_gap_eV": 3.867, "highest_filled_state_shares": {"O": 0.95, "Si": 0.0, "Hf": 0.05, "Ge": 0.0, "Ca": 0.01}, "lowest_empty_state_shares": {"O": 0.55, "Si": 0.02, "Hf": 0.24, "Ge": 0.18, "Ca": 0.01}, "threshold_shift_V": -0.376, "largest_force_left_eV_per_angstrom": 0.101, "dopants": {"Ca": {"effective_coordination_number": 4.5, "oxygen_bond_angstrom": 2.338, "share_of_its_oxygens_on_Si": 0.44, "share_of_its_oxygens_on_Hf": 0.44}, "Ge": {"effective_coordination_number": 4.17, "oxygen_bond_angstrom": 1.778, "share_of_its_oxygens_on_Si": 0.14, "share_of_its_oxygens_on_Hf": 0.67}}, "Si_O_Si_bridges": 45, "oxygens_on_one_Si": 6, "O_O_bonds": 0}, "structure_from_the_learned_potentials": {"cell_angstrom": [10.5, 10.5, 29.0], "elements": "O Si O O O Si Si Si Si O O Si O O Si O O Si O O O Si O O O O O Si Si Si O O O O O Si O Si O Si O O O Si Si O O O Si Si O O Si O Si O O O O O O Si O O Si O O O O O O Si Hf O O Hf O Hf O Hf O O Hf O Hf O O O O O Hf Hf Hf O O Hf O O O Hf O Hf O Hf O O O O Hf Hf Hf Hf O Hf O O O Hf O O O O O Hf O Hf O O O O Hf O O O O Hf O O O O O Hf O O Ge O O O O Ge Ge O O Ca Ge O Ge O O O Ge O O O Ca O", "tags": "0001011010000111101011011110001101000101110000011001111010000110010101112222112111222211111122212211222211112211122221122121221111122111212222111111111111111111111111", "positions_angstrom": [[9.705, 2.914, 5.288], [5.353, 4.503, 6.699], [2.316, 9.972, 5.813], [5.053, 4.148, 10.593], [0.91, 6.389, 7.629], [9.236, 6.363, 11.85], [5.243, 0.124, 11.898], [0.956, 6.766, 6.03], [1.631, 7.056, 11.893], [6.154, 0.969, 7.895], [7.594, 1.298, 5.726], [10.492, 2.656, 8.439], [0.578, 3.699, 7.343], [7.574, 8.642, 10.229], [4.013, 3.756, 9.366], [1.663, 6.867, 10.265], [2.143, 10.099, 10.19], [9.18, 1.547, 6.065], [5.246, 10.402, 10.251], [6.654, 5.392, 6.32], [2.035, 2.679, 15.4], [2.21, 10.05, 11.822], [1.204, 1.643, 8.816], [0.864, 0.332, 12.366], [8.051, 7.341, 12.44], [5.848, 1.47, 12.407], [9.265, 4.736, 12.092], [7.882, 5.614, 7.325], [3.874, 9.891, 6.35], [2.011, 6.292, 8.814], [0.117, 6.94, 12.414], [6.588, 6.188, 10.123], [5.508, 2.968, 6.182], [2.522, 6.008, 12.755], [10.183, 0.298, 5.715], [0.75, 9.684, 6.278], [4.953, 0.424, 5.647], [7.794, 7.174, 9.604], [9.308, 1.839, 7.663], [3.499, 3.321, 15.663], [10.072, 0.122, 10.105], [4.514, 2.097, 15.252], [0.666, 5.363, 5.206], [6.073, 1.426, 6.329], [3.725, 6.947, 6.512], [9.153, 5.271, 6.481], [5.13, 4.514, 8.32], [2.636, 4.658, 9.197], [9.022, 3.43, 11.112], [10.303, 4.247, 6.022], [4.221, 5.457, 6.054], [9.946, 3.403, 9.774], [0.947, 0.104, 9.231], [8.759, 9.955, 12.224], [6.536, 4.58, 9.817], [3.804, 10.355, 7.914], [9.344, 2.032, 11.892], [2.442, 7.147, 5.576], [4.506, 8.368, 6.275], [0.769, 9.697, 7.912], [0.193, 8.203, 5.813], [7.617, 8.839, 11.872], [6.151, 9.318, 12.367], [7.91, 7.113, 7.976], [4.909, 0.551, 8.864], [2.148, 8.513, 12.272], [7.689, 4.542, 8.546], [4.136, 2.14, 9.139], [3.37, 6.848, 8.108], [3.646, 0.065, 12.335], [9.177, 6.563, 10.228], [9.869, 0.493, 11.681], [0.942, 6.454, 23.355], [0.934, 2.452, 21.787], [0.942, 4.978, 21.971], [4.44, 1.2, 23.367], [0.52, 9.403, 19.413], [9.828, 10.03, 17.947], [2.692, 5.304, 23.787], [0.735, 2.186, 19.689], [6.09, 6.253, 19.498], [7.984, 0.312, 17.446], [6.19, 3.864, 22.261], [6.192, 0.052, 23.794], [0.938, 1.197, 23.367], [7.938, 10.231, 21.973], [6.645, 4.473, 15.341], [6.01, 8.821, 20.137], [9.641, 3.513, 20.173], [8.716, 6.568, 15.201], [2.582, 10.137, 18.576], [4.479, 2.188, 19.719], [7.941, 6.453, 23.358], [4.437, 7.701, 21.78], [0.94, 10.232, 21.966], [9.995, 5.907, 16.624], [2.689, 2.494, 23.742], [7.935, 2.454, 21.782], [7.491, 3.155, 17.731], [1.079, 7.463, 19.635], [6.193, 7.743, 23.735], [7.94, 1.202, 23.366], [4.441, 10.228, 21.978], [2.69, 3.862, 22.266], [0.878, 6.007, 18.159], [9.506, 1.168, 19.341], [2.861, 8.851, 20.156], [2.762, 6.264, 19.956], [6.19, 9.115, 22.263], [9.689, 9.118, 22.252], [6.473, 9.744, 18.364], [0.455, 2.311, 16.424], [6.018, 10.488, 16.248], [4.441, 6.448, 23.362], [2.684, 7.746, 23.732], [9.683, 2.498, 23.743], [7.936, 7.703, 21.772], [2.542, 4.923, 18.425], [2.905, 3.636, 19.976], [9.691, 5.309, 23.785], [4.44, 4.977, 21.972], [8.311, 9.014, 19.065], [9.691, 7.749, 23.722], [4.488, 7.424, 19.686], [4.437, 2.45, 21.782], [2.689, 9.114, 22.258], [3.527, 7.362, 15.105], [2.591, 1.116, 19.99], [9.802, 6.812, 20.153], [8.464, 5.927, 17.94], [7.989, 7.099, 19.567], [9.692, 0.054, 23.783], [6.19, 5.302, 23.786], [4.467, 8.903, 18.088], [1.054, 0.836, 17.783], [7.865, 2.48, 19.591], [2.686, 0.052, 23.786], [6.261, 1.019, 19.456], [7.94, 4.981, 21.97], [0.942, 7.703, 21.769], [6.187, 2.495, 23.736], [9.688, 3.866, 22.266], [6.067, 3.473, 20.122], [9.725, 8.26, 16.852], [7.902, 0.453, 15.671], [3.199, 9.891, 16.121], [6.815, 7.956, 17.046], [9.558, 3.842, 16.055], [7.557, 2.01, 14.954], [7.797, 3.419, 16.031], [2.664, 5.935, 14.509], [1.039, 3.377, 18.067], [9.766, 0.775, 15.923], [6.124, 5.598, 17.284], [4.433, 0.626, 16.227], [3.77, 4.516, 14.579], [8.178, 8.039, 15.929], [3.925, 6.48, 17.67], [7.423, 3.592, 10.828], [4.036, 1.118, 17.915], [3.411, 8.029, 16.741], [8.012, 9.415, 14.837], [3.787, 3.843, 17.169], [1.268, 5.657, 15.483], [5.881, 3.354, 13.319], [1.932, 8.34, 17.659]]}, "structure_after_r2SCAN": {"cell_angstrom": [10.5, 10.5, 29.0], "elements": "O Si O O O Si Si Si Si O O Si O O Si O O Si O O O Si O O O O O Si Si Si O O O O O Si O Si O Si O O O Si Si O O O Si Si O O Si O Si O O O O O O Si O O Si O O O O O O Si Hf O O Hf O Hf O Hf O O Hf O Hf O O O O O Hf Hf Hf O O Hf O O O Hf O Hf O Hf O O O O Hf Hf Hf Hf O Hf O O O Hf O O O O O Hf O Hf O O O O Hf O O O O Hf O O O O O Hf O O Ge O O O O Ge Ge O O Ca Ge O Ge O O O Ge O O O Ca O", "tags": "0001011010000111101011011110001101000101110000011001111010000110010101112222112111222211111122212211222211112211122221122121221111122111212222111111111111111111111111", "positions_angstrom": [[9.705, 2.914, 5.288], [5.353, 4.503, 6.699], [2.316, 9.972, 5.813], [5.112, 4.127, 10.591], [0.91, 6.389, 7.629], [9.3, 6.35, 11.862], [5.263, 0.044, 11.799], [0.956, 6.766, 6.03], [1.683, 7.021, 11.839], [6.154, 0.969, 7.895], [7.594, 1.298, 5.726], [10.492, 2.656, 8.439], [0.578, 3.699, 7.343], [7.622, 8.642, 10.242], [4.039, 3.758, 9.377], [1.624, 6.923, 10.212], [2.147, 10.068, 10.184], [9.18, 1.547, 6.065], [5.2, 10.242, 10.173], [6.654, 5.392, 6.32], [2.148, 2.175, 14.951], [2.25, 9.99, 11.814], [1.204, 1.643, 8.816], [0.888, 0.248, 12.362], [8.087, 7.312, 12.404], [5.935, 1.412, 12.101], [9.394, 4.728, 12.088], [7.882, 5.614, 7.325], [3.874, 9.891, 6.35], [2.011, 6.292, 8.814], [0.18, 6.962, 12.4], [6.598, 6.204, 10.116], [5.508, 2.968, 6.182], [2.57, 5.83, 12.476], [10.183, 0.298, 5.715], [0.75, 9.684, 6.278], [4.953, 0.424, 5.647], [7.827, 7.177, 9.612], [9.308, 1.839, 7.663], [3.613, 2.817, 15.199], [10.086, 0.119, 10.1], [4.653, 1.602, 14.875], [0.666, 5.363, 5.206], [6.073, 1.426, 6.329], [3.725, 6.947, 6.512], [9.153, 5.271, 6.481], [5.13, 4.514, 8.32], [2.659, 4.663, 9.229], [9.096, 3.439, 11.129], [10.303, 4.247, 6.022], [4.221, 5.457, 6.054], [9.96, 3.42, 9.758], [0.959, 0.097, 9.232], [8.758, 9.982, 12.211], [6.582, 4.598, 9.832], [3.804, 10.355, 7.914], [9.429, 2.036, 11.886], [2.442, 7.147, 5.576], [4.506, 8.368, 6.275], [0.769, 9.697, 7.912], [0.193, 8.203, 5.813], [7.649, 8.825, 11.891], [6.159, 9.268, 12.357], [7.91, 7.113, 7.976], [4.909, 0.551, 8.864], [2.263, 8.445, 12.261], [7.689, 4.542, 8.546], [4.155, 2.132, 9.174], [3.37, 6.848, 8.108], [3.683, 0.046, 12.298], [9.198, 6.533, 10.23], [9.903, 0.478, 11.677], [1.142, 5.828, 22.994], [1.133, 1.825, 21.426], [1.141, 4.351, 21.611], [4.64, 0.574, 23.007], [0.719, 8.838, 19.035], [10.026, 9.465, 17.568], [2.891, 4.677, 23.427], [0.932, 1.601, 19.322], [6.262, 5.661, 19.121], [8.171, -0.253, 17.123], [6.389, 3.237, 21.9], [6.392, -0.575, 23.433], [1.138, 0.57, 23.006], [8.137, 9.604, 21.612], [6.847, 3.985, 15.01], [6.249, 8.185, 19.774], [9.836, 2.912, 19.806], [8.875, 6.042, 14.789], [2.757, 9.587, 18.221], [4.674, 1.606, 19.372], [8.14, 5.826, 22.997], [4.636, 7.074, 21.419], [1.14, 9.606, 21.605], [10.159, 5.404, 16.261], [2.888, 1.867, 23.381], [8.135, 1.827, 21.421], [7.702, 2.576, 17.37], [1.269, 6.895, 19.269], [6.392, 7.116, 23.374], [8.139, 0.575, 23.005], [4.641, 9.602, 21.618], [2.89, 3.235, 21.905], [1.034, 5.445, 17.797], [9.704, 0.577, 18.985], [3.046, 8.256, 19.794], [2.935, 5.673, 19.593], [6.389, 8.488, 21.902], [9.889, 8.491, 21.891], [6.662, 9.175, 18.012], [0.635, 1.784, 16.065], [6.194, 10.025, 15.931], [4.64, 5.821, 23.002], [2.883, 7.119, 23.372], [9.882, 1.871, 23.383], [8.135, 7.076, 21.412], [2.702, 4.364, 18.048], [3.113, 3.047, 19.579], [9.891, 4.682, 23.425], [4.639, 4.35, 21.612], [8.509, 8.426, 18.675], [9.89, 7.122, 23.362], [4.667, 6.837, 19.327], [4.636, 1.823, 21.422], [2.888, 8.488, 21.897], [3.817, 6.82, 14.792], [2.78, 0.515, 19.658], [9.978, 6.285, 19.783], [8.619, 5.419, 17.55], [8.152, 6.542, 19.232], [9.891, -0.573, 23.422], [6.39, 4.675, 23.425], [4.66, 8.387, 17.754], [1.243, 0.292, 17.424], [8.065, 1.879, 19.226], [2.885, -0.575, 23.426], [6.431, 0.423, 19.096], [8.139, 4.354, 21.609], [1.142, 7.076, 21.408], [6.387, 1.868, 23.376], [9.888, 3.239, 21.906], [6.275, 2.867, 19.768], [9.891, 7.71, 16.449], [8.063, -0.047, 15.362], [3.4, 9.374, 15.784], [6.953, 7.432, 16.637], [9.747, 3.331, 15.702], [7.756, 1.497, 14.618], [7.987, 2.9, 15.677], [2.833, 5.492, 14.178], [1.224, 2.813, 17.702], [9.935, 0.246, 15.601], [6.283, 5.112, 16.902], [4.602, 0.151, 15.877], [3.866, 4.01, 14.082], [8.33, 7.503, 15.541], [4.108, 5.971, 17.345], [7.488, 3.646, 10.868], [4.176, 0.653, 17.546], [3.63, 7.528, 16.404], [8.152, 8.922, 14.515], [3.889, 3.408, 16.671], [1.453, 5.177, 15.142], [5.978, 3.309, 12.944], [2.114, 7.795, 17.277]]}, "run_times": ["melt and quench of 2 cells with the learned potential PET-MAD, 64 runs (166 atoms): 2,285 to 4,811 s each on 4 vCPUs (AMD EPYC, Intel Xeon).", "r²SCAN relaxation, 128 runs (166 atoms): 95 to 694 s each on 16 vCPUs (AMD EPYC, Intel Xeon).", "HSE06 single point, 4 runs (166 atoms): 393 to 558 s each on 16 vCPUs (AMD EPYC)."]}